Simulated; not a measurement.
{"material": "RuAl(110) on TiSi₂(001) (C49 structure)", "family": "metal films on ceramics with which they would react", "design": {"metal": "RuAl(110)", "substrate": "C49-TiSi2(001)"}, "interface": "RuAl(110) on TiSi₂(001) (C49 structure)", "metal_structure": "caesium chloride", "model": "A clean film on a clean face, at 0 K. It is strained to a common cell with at least six of its atoms to a layer, and never to a smaller one or a multiple of that, even where the two lattices match, so it usually meets the face at many different sites. The work of adhesion is the work to part them, or twice the metal's surface energy if that is less. The contact angle follows from it by the Young–Dupré equation.", "method": "r²SCAN+rVV10 with PAW at 450 eV, in the DFT code. The learned potential PET-MAD searched for the face's reconstruction and the film's placing, and DFT relaxed the lowest that it found, with the ceramic's lower half held and the film's outer layers rigid. There is no dipole correction. Each material's crystal and surface energy, and an insulator's band edges, were calculated once beforehand, and aren't among this design's timed runs.", "check_against_measurements": {"summary": "This method failed its check. On 45 pairs that would react, changes in the work of adhesion were 1.3 J/m² from those of liquid drops, mostly read at second hand, where 0.45 was allowed and predicting none gives 0.94. Under half of the large changes had the right sign. The drops' works were divided by 0.78, for temperature. A real drop lies on the products of its reaction, while this film lies on the unreacted crystal. The angle was not scored, and the height and any barrier are unchecked.", "properties": {}}, "known_limit": "The work to part is the strained film's, while the metal's surface energy is the unstrained one. The contact angle, the cap on the work of adhesion and any interface energy therefore mix the two, and may be biased where the strain changes the film's area by over 5%, as it does in this cell. The size of that bias wasn't calculated.", "warnings": ["The film is perfectly ordered, and none of its elements is let gather at a face. Its contact angle is only formal."], "work_of_adhesion_J_per_m2": 3.91, "work_to_part_J_per_m2": 3.91, "work_to_part_before_sides_relax_J_per_m2": 4.86, "work_to_part_by_PET_MAD_J_per_m2": 3.73, "given_back_as_sides_relax_J_per_m2": {"film": 0.73, "ceramic": 0.22}, "contact_angle_degrees": 63, "metal_surface_energy_J_per_m2": 2.7, "ceramic_surface_energy_mean_of_both_faces_J_per_m2": 1.88, "first_layer_above_highest_ceramic_atom_angstrom": 2.06, "first_layer_to_nearest_ceramic_atom": {"Al–Ti": {"least_angstrom": 2.59, "mean_angstrom": 3.23, "film_atoms": 4, "film_atoms_near_the_least": 1, "near_means_within_angstrom": 0.35}, "Al–Si": {"least_angstrom": 2.48, "mean_angstrom": 2.82, "film_atoms": 4, "film_atoms_near_the_least": 3, "near_means_within_angstrom": 0.35}, "Ru–Ti": {"least_angstrom": 2.51, "mean_angstrom": 2.87, "film_atoms": 4, "film_atoms_near_the_least": 2, "near_means_within_angstrom": 0.35}, "Ru–Si": {"least_angstrom": 2.35, "mean_angstrom": 2.41, "film_atoms": 4, "film_atoms_near_the_least": 4, "near_means_within_angstrom": 0.35}}, "in_the_top_angstrom_of_a_cell_of_the_bare_face": "2 Si and 1 Ti", "area_angstrom2": 47.4, "film_principal_strains": [0.0168, -0.0696], "angle_as_laid_between_film_shortest_in_plane_bond_and_face_shortest_repeat_degrees": 19.2, "k_mesh": [4, 4, 1], "crystals": ["TiSi₂ is indexed in Cmcm, with a = 3.521 Å, b = 13.469 Å, c = 3.562 Å, as DFT relaxed it. It started from the Materials Project's entry mp-1077503, which PET-MAD relaxed first.", "RuAl is indexed in Pm-3m, with a = 2.977 Å, as DFT relaxed it. It started from the Crystallography Open Database's entry 1527371, which PET-MAD relaxed first."], "structure_relaxed_by_PET_MAD": {"cell_angstrom": [[-6.07, 3.407, 0.0], [-1.781, -6.814, 0.0], [0.0, 0.0, 28.647]], "elements": ["Ti", "Ti", "Si", "Si", "Si", "Si", "Ti", "Ti", "Si", "Si", "Si", "Si", "Ti", "Ti", "Si", "Si", "Si", "Si", "Ti", "Ti", "Si", "Si", "Si", "Si", "Ti", "Ti", "Si", "Si", "Si", "Si", "Ti", "Ti", "Si", "Si", "Si", "Si", "Al", "Al", "Al", "Al", "Ru", "Ru", "Ru", "Ru", "Al", "Al", "Al", "Al", "Ru", "Ru", "Ru", "Ru", "Al", "Al", "Al", "Al", "Ru", "Ru", "Ru", "Ru", "Al", "Al", "Al", "Al", "Ru", "Ru", "Ru", "Ru"], "positions_angstrom": [[-2.21, -3.063, 5.693], [-1.319, 0.344, 5.693], [-6.806, -1.861, 5.5], [-5.915, 1.546, 5.5], [-3.703, -0.853, 5.622], [-4.594, -4.26, 5.622], [-5.654, -0.342, 7.372], [-6.545, -3.749, 7.372], [-1.193, -1.508, 7.392], [-2.084, -4.915, 7.392], [-4.157, -2.554, 7.321], [-3.267, 0.853, 7.321], [-2.233, -3.056, 9.174], [-1.342, 0.351, 9.174], [-6.643, -1.903, 9.174], [-5.752, 1.504, 9.174], [-3.708, -0.85, 9.174], [-4.599, -4.257, 9.174], [-5.622, -0.364, 10.947], [-6.514, -3.747, 10.934], [-1.229, -1.496, 10.929], [-2.121, -4.914, 10.933], [-4.141, -2.532, 10.941], [-3.247, 0.842, 10.948], [-2.218, -3.048, 12.654], [-1.32, 0.324, 12.676], [-6.766, -1.865, 12.79], [-5.772, 1.489, 12.704], [-3.689, -0.854, 12.785], [-4.604, -4.225, 12.692], [-5.61, -0.35, 14.512], [-6.511, -3.776, 14.398], [-1.136, -1.686, 14.608], [-2.488, -4.776, 14.589], [-4.114, -2.653, 14.593], [-3.073, 0.962, 14.502], [-3.785, 0.5, 16.827], [-2.642, -2.019, 16.811], [-6.605, -3.723, 16.973], [-7.565, -1.148, 16.839], [-6.231, 1.03, 16.661], [-5.129, -1.657, 16.614], [-1.243, 0.146, 16.057], [-4.087, -4.19, 16.473], [-5.679, -0.322, 18.848], [-4.602, -2.9, 18.854], [-6.758, 2.247, 18.874], [-3.536, -5.435, 18.797], [-4.246, 1.795, 18.93], [-3.174, -0.748, 18.881], [-7.116, -2.435, 18.934], [-2.114, -3.303, 18.888], [-3.715, 0.529, 21.042], [-2.643, -2.026, 21.042], [-6.569, -3.73, 21.042], [-7.641, -1.175, 21.042], [-6.214, 0.955, 21.042], [-5.142, -1.6, 21.042], [-1.216, 0.103, 21.042], [-4.07, -4.156, 21.042], [-5.678, -0.323, 23.147], [-4.606, -2.878, 23.147], [-6.75, 2.232, 23.147], [-3.534, -5.433, 23.147], [-4.251, 1.806, 23.147], [-3.179, -0.749, 23.147], [-7.105, -2.452, 23.147], [-2.107, -3.304, 23.147]]}, "structure_relaxed_by_DFT": {"cell_angstrom": [[-6.07, 3.407, 0.0], [-1.781, -6.814, 0.0], [0.0, 0.0, 28.647]], "elements": ["Ti", "Ti", "Si", "Si", "Si", "Si", "Ti", "Ti", "Si", "Si", "Si", "Si", "Ti", "Ti", "Si", "Si", "Si", "Si", "Ti", "Ti", "Si", "Si", "Si", "Si", "Ti", "Ti", "Si", "Si", "Si", "Si", "Ti", "Ti", "Si", "Si", "Si", "Si", "Al", "Al", "Al", "Al", "Ru", "Ru", "Ru", "Ru", "Al", "Al", "Al", "Al", "Ru", "Ru", "Ru", "Ru", "Al", "Al", "Al", "Al", "Ru", "Ru", "Ru", "Ru", "Al", "Al", "Al", "Al", "Ru", "Ru", "Ru", "Ru"], "positions_angstrom": [[-2.21, -3.063, 5.693], [-1.319, 0.344, 5.693], [-6.806, -1.861, 5.5], [-5.915, 1.546, 5.5], [-3.703, -0.853, 5.622], [-4.594, -4.26, 5.622], [-5.654, -0.342, 7.372], [-6.545, -3.749, 7.372], [-1.193, -1.508, 7.392], [-2.084, -4.915, 7.392], [-4.157, -2.554, 7.321], [-3.267, 0.853, 7.321], [-2.233, -3.056, 9.174], [-1.342, 0.351, 9.174], [-6.643, -1.903, 9.174], [-5.752, 1.504, 9.174], [-3.708, -0.85, 9.174], [-4.599, -4.257, 9.174], [-5.635, -0.362, 10.975], [-6.529, -3.75, 10.951], [-1.213, -1.509, 10.935], [-2.096, -4.925, 10.947], [-4.143, -2.536, 10.954], [-3.242, 0.839, 10.963], [-2.223, -3.057, 12.677], [-1.313, 0.322, 12.711], [-6.774, -1.881, 12.825], [-5.796, 1.499, 12.727], [-3.667, -0.863, 12.814], [-4.604, -4.226, 12.727], [-5.614, -0.34, 14.529], [-6.507, -3.811, 14.407], [-1.157, -1.68, 14.61], [-2.474, -4.769, 14.581], [-4.122, -2.625, 14.59], [-3.092, 0.94, 14.506], [-3.786, 0.534, 16.848], [-2.648, -1.997, 16.819], [-6.602, -3.695, 16.992], [-7.573, -1.122, 16.859], [-6.228, 1.064, 16.673], [-5.14, -1.634, 16.627], [-1.263, 0.167, 16.058], [-4.077, -4.153, 16.475], [-5.678, -0.296, 18.853], [-4.6, -2.877, 18.859], [-6.758, 2.274, 18.881], [-3.534, -5.409, 18.81], [-4.249, 1.819, 18.941], [-3.177, -0.726, 18.892], [-7.106, -2.41, 18.953], [-2.113, -3.276, 18.892], [-3.715, 0.55, 21.037], [-2.643, -2.005, 21.037], [-6.569, -3.708, 21.037], [-7.641, -1.153, 21.037], [-6.214, 0.976, 21.037], [-5.142, -1.579, 21.037], [-1.216, 0.125, 21.037], [-4.07, -4.134, 21.037], [-5.678, -0.301, 23.142], [-4.606, -2.856, 23.142], [-6.75, 2.254, 23.142], [-3.534, -5.412, 23.142], [-4.252, 1.828, 23.142], [-3.179, -0.727, 23.142], [-7.105, -2.431, 23.142], [-2.107, -3.282, 23.142]]}, "notes_on_the_results": {"warnings": ["The ceramic itself would cleave for less than the work of adhesion, at 3.76 J/m².", "By PET-MAD's energies of known phases, these two would react, by 0.14 eV an atom. This is their contact before any new phase has grown."]}, "run_times": ["search of a film's placings with PET-MAD (68 atoms): 75 s on 16 vCPUs (AMD EPYC).", "r²SCAN+rVV10 relaxation of a slab, 5 runs (32 to 68 atoms): 48 to 266 s each on 16 vCPUs (AMD EPYC, Intel Xeon)."]}